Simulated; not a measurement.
{"formula": "Li3Nd2(BO3)3", "space_group": "P2_1/c", "property": "electric field gradients and quadrupole couplings", "method": {"name": "r²SCAN", "program": "our DFT code", "known_error": "In our tests on 74 crystals, 83 quadrupole couplings of various elements lay typically 10% from the measured ones, and within 25% four times in five, though small ones can be far off."}, "notes": ["The gradients are for atoms at rest. Vzz is the tensor's principal value of largest size. A coupling is the size of eQVzz/h, for the isotope's tabulated quadrupole moment Q (Stone, IAEA, INDC(NDS)-0833, 2021). A site's number counts its element's sites in the structure's order.", "Any hyperfine field from the 4f moments of Nd is left out.", "The remaining notes are on the crystal's structure and ground state.", "Nd is calculated as trivalent, with its 4f electrons held in the core, so their moment and levels are left out. Its PAW file is pslibrary's, regenerated with an added f projector that was set by agreement with VASP.", "The gap in r²SCAN is usually too narrow, but the 4f levels that are left out, above all Pr's and Tb's, can really lie inside a wide gap, and make the real one narrower still."], "caution": "Some of these results are doubtful; see the notes after them.", "values": {"sites": {"Li1": {"Vzz_1e21_V_per_m2": 0.081, "asymmetry": 0.45, "isotope": "7Li", "quadrupole_coupling_size_MHz": 0.079, "highest_NQR_line_MHz": 0.041}, "Li2": {"Vzz_1e21_V_per_m2": 0.172, "asymmetry": 0.59, "isotope": "7Li", "quadrupole_coupling_size_MHz": 0.167, "highest_NQR_line_MHz": 0.088}, "Li3": {"Vzz_1e21_V_per_m2": 0.123, "asymmetry": 0.59, "isotope": "7Li", "quadrupole_coupling_size_MHz": 0.119, "highest_NQR_line_MHz": 0.063}, "Nd1": {"Vzz_1e21_V_per_m2": null}, "Nd2": {"Vzz_1e21_V_per_m2": null}, "B1": {"Vzz_1e21_V_per_m2": 2.67, "asymmetry": 0.1, "Vzz_axis": "at 90° to its shortest bond (to O)", "isotope": "11B", "quadrupole_coupling_size_MHz": 2.62, "highest_NQR_line_MHz": 1.31}, "B2": {"Vzz_1e21_V_per_m2": 2.74, "asymmetry": 0.06, "Vzz_axis": "along a", "isotope": "11B", "quadrupole_coupling_size_MHz": 2.69, "highest_NQR_line_MHz": 1.34}, "B3": {"Vzz_1e21_V_per_m2": 2.74, "asymmetry": 0.03, "Vzz_axis": "along a", "isotope": "11B", "quadrupole_coupling_size_MHz": 2.69, "highest_NQR_line_MHz": 1.34}, "O1": {"Vzz_1e21_V_per_m2": -4.15, "asymmetry": 0.93, "isotope": "17O", "quadrupole_coupling_size_MHz": 2.57, "highest_NQR_line_MHz": 0.688}, "O2": {"Vzz_1e21_V_per_m2": -4.88, "asymmetry": 0.83, "isotope": "17O", "quadrupole_coupling_size_MHz": 3.02, "highest_NQR_line_MHz": 0.822}, "O3": {"Vzz_1e21_V_per_m2": -4.66, "asymmetry": 0.9, "isotope": "17O", "quadrupole_coupling_size_MHz": 2.89, "highest_NQR_line_MHz": 0.775}, "O4": {"Vzz_1e21_V_per_m2": -5.07, "asymmetry": 0.65, "isotope": "17O", "quadrupole_coupling_size_MHz": 3.14, "highest_NQR_line_MHz": 0.881}, "O5": {"Vzz_1e21_V_per_m2": -5.47, "asymmetry": 0.54, "isotope": "17O", "quadrupole_coupling_size_MHz": 3.38, "highest_NQR_line_MHz": 0.965}, "O6": {"Vzz_1e21_V_per_m2": -6.22, "asymmetry": 0.72, "isotope": "17O", "quadrupole_coupling_size_MHz": 3.85, "highest_NQR_line_MHz": 1.07}, "O7": {"Vzz_1e21_V_per_m2": -5.03, "asymmetry": 0.81, "isotope": "17O", "quadrupole_coupling_size_MHz": 3.11, "highest_NQR_line_MHz": 0.849}, "O8": {"Vzz_1e21_V_per_m2": -5.58, "asymmetry": 0.59, "isotope": "17O", "quadrupole_coupling_size_MHz": 3.46, "highest_NQR_line_MHz": 0.979}, "O9": {"Vzz_1e21_V_per_m2": -5.06, "asymmetry": 0.78, "isotope": "17O", "quadrupole_coupling_size_MHz": 3.13, "highest_NQR_line_MHz": 0.859}}}, "structure": {"cell": {"a": 5.773, "b": 14.114, "c": 9.341, "beta": 113.05}, "sites": [["Li", "4e", 0.0515, 0.1113, 0.2088], ["Li", "4e", 0.4236, 0.6657, 0.4953], ["Li", "4e", 0.4174, 0.2151, 0.2094], ["Nd", "4e", 0.0587, 0.6641, 0.6922], ["Nd", "4e", 0.3467, 0.0027, 0.6595], ["B", "4e", 0.1134, 0.6768, 0.0176], ["B", "4e", 0.2634, 0.0146, 0.0136], ["B", "4e", 0.3841, 0.1636, 0.4715], ["O", "4e", 0.045, 0.5945, 0.9311], ["O", "4e", 0.0922, 0.7376, 0.4447], ["O", "4e", 0.1542, 0.0068, 0.8539], ["O", "4e", 0.212, 0.6694, 0.1776], ["O", "4e", 0.3102, 0.1025, 0.0815], ["O", "4e", 0.3205, 0.2426, 0.3786], ["O", "4e", 0.3247, 0.5655, 0.6052], ["O", "4e", 0.3346, 0.0745, 0.4064], ["O", "4e", 0.4939, 0.169, 0.6313]], "relaxed_in": "r²SCAN", "starting_structure": "a measured one from the Crystallography Open Database"}, "ground_state": {"method": "r²SCAN", "program": "our DFT code", "energy_above_hull_meV_per_atom": 0, "magnetic_order_without_4f_moments": "none"}, "notes_on_the_results": {"notes": ["In 10²¹ V/m², Vzz comes out as −4.73 (asymmetry 0.77) at Nd1 and +5.21 (asymmetry 0.91) at Nd2. That isn't given as a value, since the 4f electrons are frozen as a round shell, which leaves out their own gradient.", "By Löwdin's projections, B1's p orbital along the axis of Vzz holds 0.57 electrons, and the two across it 0.66 each on average; B2's p orbital along the axis of Vzz holds 0.56 electrons, and the two across it 0.66 each on average; B3's p orbital along the axis of Vzz holds 0.56 electrons, and the two across it 0.66 each on average. These counts move charge from anions to cations, so they compare only between sites with like neighbours, and to about 0.03 electron. In our tests an imbalance of under 0.2 electron followed the gradient poorly.", "Where the asymmetry is near 1, Vzz's sign and axis say little."]}, "run_times": {"this_property": ["Our DFT code, r²SCAN single point with electric field gradients (68 atoms, 64 k-points): 35 s on 16 vCPUs (AMD EPYC).", "Our DFT code, r²SCAN single point (68 atoms, 64 k-points): 65 s on 16 vCPUs (AMD EPYC).", "Together these used 27 vCPU-minutes."]}}